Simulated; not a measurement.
{"series": "Ta adatoms on faces of Al", "what_changes": "the face", "about": "These values are gathered from the members' own records, and the series may have further members that aren't given here. A pair of members is compared in the methods that have both. The methods disagree on it if two put it in opposite orders, each by more than any stated margin, and it's otherwise too close to tell if one is within that margin. Signs are counted likewise. A percentage is null where the mean size is within the margin. Agreement between methods doesn't show that they're right.", "quantities": [{"quantity": "barrier for exchange with a surface atom, in eV", "methods_and_checks": ["Plane-wave PAW in the DFT code. Sites and paths were searched on a learned potential that was corrected to each member's first method, and were converged in every semilocal one, while any hybrid's values are single points. In an exchange the adatom takes a surface atom's place, and that atom becomes the adatom. On flat faces, mostly of metals, r²SCAN+rVV10's barriers have a median error of 26% against 87 measurements, which misses our mark of 20%."], "members": [{"member": "Al(100)", "note": "Its own record lists a doubt, and the adatom is only metastable on the surface.", "r²SCAN+rVV10": 0.15, "PBEsol": 0.099, "RPBE": 0.097}, {"member": "Al(111)", "note": "Its own record lists a doubt.", "r²SCAN+rVV10": 0.639, "PBEsol": 0.228, "RPBE": 0.462}], "agreement": {"margin": 0.02, "all methods": {"on_each_member's_sign": {"agree": 2, "disagree": 0}, "on_each_pair's_order": {"agree": 1, "disagree": 0}}, "PBEsol against r²SCAN+rVV10": {"on_each_member's_sign": {"agree": 2, "disagree": 0}, "on_each_pair's_order": {"agree": 1, "disagree": 0}, "mean_difference": -0.231, "mean_absolute_difference_as_percent_of_the_mean_size": 58.6, "mean_absolute_difference_in_changes_between_members_as_percent_of_their_mean_size": 73.6}, "RPBE against r²SCAN+rVV10": {"on_each_member's_sign": {"agree": 2, "disagree": 0}, "on_each_pair's_order": {"agree": 1, "disagree": 0}, "mean_difference": -0.115, "mean_absolute_difference_as_percent_of_the_mean_size": 29.2, "mean_absolute_difference_in_changes_between_members_as_percent_of_their_mean_size": 25.4}}}, {"quantity": "adsorption energy, in eV", "methods_and_checks": ["Plane-wave PAW in the DFT code. Sites and paths were searched on a learned potential that was corrected to each member's first method, and were converged in every semilocal one, while any hybrid's values are single points. An adsorption energy is from the clean slab and the free atom, and is negative where the atom binds. Against 26 measured adsorption energies of metal atoms, nearly all on metals, r²SCAN+rVV10's median error is 26% (0.53 eV; always guessing the measured median gives 15%), and it binds too strongly in 21. That misses our mark of 10%."], "members": [{"member": "Al(100)", "note": "Its own record lists a doubt, and the adatom is only metastable on the surface.", "r²SCAN+rVV10": -5.165, "PBEsol": -6.046, "RPBE": -4.956}, {"member": "Al(110)", "note": "Its own record lists a doubt, and the adatom is only metastable on the surface. A rearranged structure has an adsorption energy of -7.75 eV in r²SCAN+rVV10.", "r²SCAN+rVV10": -6.138, "PBEsol": -6.895, "RPBE": -5.688}, {"member": "Al(111)", "note": "Its own record lists a doubt.", "r²SCAN+rVV10": -4.298, "PBEsol": -5.094, "RPBE": -4.019}], "agreement": {"margin": 0.02, "all methods": {"on_each_member's_sign": {"agree": 3, "disagree": 0}, "on_each_pair's_order": {"agree": 3, "disagree": 0}}, "PBEsol against r²SCAN+rVV10": {"on_each_member's_sign": {"agree": 3, "disagree": 0}, "on_each_pair's_order": {"agree": 3, "disagree": 0}, "mean_difference": -0.811, "mean_absolute_difference_as_percent_of_the_mean_size": 15.6, "mean_absolute_difference_in_changes_between_members_as_percent_of_their_mean_size": 6.7}, "RPBE against r²SCAN+rVV10": {"on_each_member's_sign": {"agree": 3, "disagree": 0}, "on_each_pair's_order": {"agree": 3, "disagree": 0}, "mean_difference": 0.313, "mean_absolute_difference_as_percent_of_the_mean_size": 6.0, "mean_absolute_difference_in_changes_between_members_as_percent_of_their_mean_size": 13.1}}}]}